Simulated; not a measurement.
{"formula": "RbLiZnSe2", "space_group": "I-4m2", "property": "refractive index and optical absorption", "method": {"name": "r²SCAN by independent particles, moved to HSE06's gap, without excitons, local fields, phonons or spin–orbit coupling", "program": "dft", "known_error": "In our tests on 54 crystals with direct gaps over 1.2 eV, it missed the refractive index measured below the gap by 3% on average, while Abbe numbers were about a quarter too high, and absorption near the edge was often only half the measured."}, "notes": ["The onsets share the error of HSE06's gap. In our tests on 150 semiconductors to which it gave 1 to 4 eV, HSE06 missed the measured gap by 0.3 eV on average, and was up to about 1 eV too narrow in ionic ones.", "The remaining notes are on the crystal's structure and ground state.", "The gap in r²SCAN is typically 20 to 30% too narrow, by our tests."], "caution": "Some of these results are doubtful; see the notes after them.", "values": {"refractive_index_at_long_wavelengths": 2.18, "electronic_permittivity": 4.74, "refractive_index_at_589_nm": 2.29, "refractive_index_at_589_nm_by_polarisation": {"across c": 2.31, "along c": 2.25}, "birefringence_at_long_wavelengths": 0.048, "birefringence_at_589_nm": 0.061, "abbe_number": 13, "onset_of_direct_absorption_at_1_per_μm_eV": 2.95, "onset_above_band_gap_eV": 0.03, "onset_of_direct_absorption_at_10_per_μm_eV": 3.8, "direct_absorption_at_589_nm_per_μm": 0, "efficiency_of_an_ideal_solar_cell_0.5_μm_thick_by_direct_absorption_percent": 5.1}, "structure": {"cell": {"a": 4.15, "c": 14.156}, "sites": [["Rb", "2a", 0, 0, 0], ["Li", "2c", 0, 0.5, 0.25], ["Zn", "2d", 0, 0.5, 0.75], ["Se", "4e", 0, 0, 0.3508]], "relaxed_in": "r²SCAN", "starting_structure": "a calculated one from the Open Quantum Materials Database"}, "ground_state": {"method": "r²SCAN", "program": "dft", "energy_above_hull_meV_per_atom": 0, "magnetic_order": "none"}, "notes_on_the_results": {"notes": ["Every transition is moved up by 0.46 eV, which makes the least direct gap 2.92 eV, as in HSE06. That is also its band gap.", "The transition across r²SCAN's least direct gap, at Γ, is allowed: its Kane energy 2|p|²/m is 4.94 eV, as a mean over polarisations (7.4 across c and 0.00 along c). That is summed over the 2 transitions within about 0.03 eV of the lowest. Another strong transition lies only 0.04 eV higher, and isn't counted.", "The polarisations' onsets lie close together: their spread, from where one reaches 1 per μm to where all do, is 0.03 eV.", "Up to 10 eV, the mean ε₂, smoothed by 0.1 eV, has peaks of 2.7 at 4.1 eV, 9.0 at 6.5 eV and 8.2 at 7.2 eV.", "Sunlight (AM1.5G) offers 2.3 mA/cm² above the band gap of 2.92 eV, of which a film 500 nm thick on a mirror, with no reflection at its front, absorbs 2.1. With only the radiative loss of a perfect absorber with that gap, a film's efficiency would be 5.1%.", "Spin–orbit coupling, which is left out, narrows the least direct gap by 0.14 eV, and may move the onsets by as much."]}, "run_times": {"this_property": ["HSE06 single point (5 atoms, 72 k-points): 7 s on 16 vCPUs (Intel Xeon).", "r²SCAN single point with independent-particle optics (5 atoms, 147 k-points, 52 bands, k·p interpolation between the k-points): 25 s on 4 vCPUs (Intel Xeon).", "r²SCAN single point with independent-particle optics (5 atoms, 147 k-points, 1 k-point for the optics, 10 empty bands): 10 s on 4 vCPUs (Intel Xeon).", "Together these used 4.2 vCPU-minutes."]}}